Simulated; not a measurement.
{"formula": "Na3Ni(CO3)(PO4)", "space_group": "P2_1/m", "property": "phonon spectrum", "method": {"name": "harmonic phonons by finite displacements in r²SCAN+U", "program": "The DFT code for the forces and phonopy 4.13 for the interpolation, with our own scripts for the force constants and sums", "known_error": "In our tests of r²SCAN on magnetic insulators, mostly with a U, the highest optical frequency at Γ, without any longitudinal shift, was typically 1% from the measured one and at worst 35% (17 crystals), and the entropy, which lacks the spins' part, up to 22% too low (4)."}, "notes": ["The force constants are from frozen waves at 8 distinct wavevectors, on a superlattice that is at least 10 Å across.", "Its magnetic state has less symmetry than its space group, as has any distortion that comes with it, which can split modes, and where it makes two kinds of one named point, the softer is listed.", "The LO–TO splitting is from Born charges and ε∞ found by perturbation theory with PBEsol+U, on the crystal as relaxed in PBEsol+U, with a U of 6.2 eV on Ni, so the longitudinal modes and the highest frequency are less sure than the rest.", "The optical frequencies at Γ are without the shift of the longitudinal modes.", "The sums over the modes are given whether or not the crystal survives to each temperature, and leave out anharmonicity, thermal expansion and the spins' part.", "An instability between the calculated wavevectors could be missed, as could a weak one to a uniform strain.", "The Debye temperature is that of a Debye spectrum with the same mean frequency, and can lie far from the usual one, which rests on the sound waves.", "The dispersion's lines are in the reciprocal axes of the conventional cell, and run from Γ up to the wave that doubles the primitive cell. A point with * is interpolated, which is least sure for the lowest branches, and can make a real mode imaginary. At ζ = 0 the longitudinal modes have their shift for that direction. The moments make some equivalent directions unlike. Each line is only one of those, and its indices don't say which.", "Wavevectors q are in the reciprocal axes of the conventional cell.", "The remaining notes are on the crystal's structure and ground state.", "In our tests on oxides of divalent Mn or Ni, the gap in r²SCAN with a U was mostly too narrow, by up to 1.8 eV.", "r²SCAN+U can choose the wrong magnetic order, or give one to a crystal that really has none."], "caution": "Some of these results are doubtful; see the notes after them.", "values": {"has_imaginary_modes": null, "highest_frequency_cm-1": 1606, "optical_frequencies_at_gamma_cm-1": [67, 100, 104, 108, 111, 125, 126, 136, 137, 150, 150, 151, 157, 163, 166, 166, 170, 175, 179, 182, 199, 201, 202, 205, 210, 215, 223, 228, 232, 238, 239, 244, 249, 258, 267, 281, 283, 283, 285, 298, 301, 302, 306, 318, 322, 397, 417, 484, 484, 534, 566, 568, 575, 623, 624, 686, 689, 726, 732, 852, 858, 952, 956, 1008, 1011, 1014, 1017, 1063, 1088, 1089, 1112, 1419, 1432, 1492, 1551], "highest_longitudinal_frequency_at_gamma_cm-1": 1603, "frequencies_at_zone_boundary_cm-1": {"q = (0, 0, 1/2)": [16, 59, 77, 83, 94, 106, 106, 113, 119, 134, 135, 148, 149, 150, 154, 156, 160, 165, 169, 177, 177, 179, 182, 185, 186, 187, 190, 206, 216, 218, 224, 225, 238, 243, 243, 260, 264, 266, 277, 282, 288, 293, 299, 300, 303, 319, 350, 357, 397, 417, 483, 485, 534, 566, 568, 575, 625, 636, 686, 689, 729, 732, 852, 858, 952, 956, 1008, 1011, 1014, 1017, 1064, 1088, 1088, 1164, 1419, 1432, 1493, 1606], "q = (1/2, 0, 1/2)": [70, 80, 94, 98, 99, 100, 105, 113, 118, 120, 124, 135, 150, 159, 160, 161, 170, 170, 172, 174, 183, 193, 195, 196, 208, 211, 212, 213, 223, 228, 232, 232, 237, 245, 247, 250, 254, 260, 278, 283, 284, 286, 298, 301, 304, 312, 316, 324, 398, 424, 474, 496, 543, 558, 578, 580, 623, 625, 692, 693, 724, 725, 854, 856, 956, 958, 1009, 1010, 1022, 1053, 1084, 1084, 1088, 1109, 1457, 1465, 1513, 1518], "q = (1/2, 0, 0)": [70, 78, 91, 93, 98, 100, 109, 114, 118, 124, 133, 136, 138, 151, 162, 172, 173, 175, 178, 181, 181, 184, 194, 202, 206, 209, 210, 213, 219, 221, 222, 229, 241, 245, 249, 255, 259, 268, 278, 283, 286, 291, 296, 297, 305, 306, 317, 319, 397, 424, 475, 496, 543, 558, 578, 581, 621, 625, 692, 693, 725, 725, 854, 856, 956, 958, 1009, 1010, 1021, 1055, 1084, 1084, 1091, 1110, 1459, 1467, 1511, 1514], "q = (0, 1/2, 0)": [72, 72, 77, 77, 100, 100, 121, 121, 135, 135, 145, 145, 150, 150, 151, 151, 162, 162, 171, 171, 177, 177, 182, 182, 197, 197, 206, 206, 210, 210, 236, 236, 243, 243, 251, 251, 261, 261, 278, 278, 288, 288, 305, 305, 318, 318, 323, 323, 409, 409, 484, 484, 560, 560, 572, 572, 626, 626, 687, 687, 728, 728, 858, 858, 954, 954, 1004, 1004, 1044, 1044, 1088, 1088, 1101, 1101, 1426, 1426, 1517, 1517], "q = (1/2, 1/2, 1/2)": [80, 80, 104, 104, 110, 110, 120, 120, 129, 129, 135, 135, 152, 152, 159, 159, 165, 165, 179, 179, 191, 191, 194, 194, 203, 204, 215, 215, 228, 228, 240, 240, 244, 244, 247, 247, 251, 251, 277, 277, 285, 285, 291, 291, 303, 303, 325, 325, 417, 417, 485, 485, 548, 548, 584, 584, 626, 626, 692, 692, 724, 724, 856, 856, 957, 957, 1007, 1007, 1043, 1043, 1084, 1084, 1100, 1100, 1467, 1467, 1501, 1501], "q = (0, 1/2, 1/2)": [84, 84, 87, 87, 105, 105, 115, 115, 126, 126, 141, 141, 147, 147, 156, 156, 169, 169, 177, 177, 178, 178, 186, 186, 199, 199, 201, 201, 211, 211, 218, 218, 242, 242, 246, 246, 261, 261, 278, 278, 288, 288, 294, 294, 327, 327, 336, 336, 410, 410, 482, 482, 558, 558, 572, 572, 628, 628, 687, 687, 728, 728, 857, 857, 954, 954, 1003, 1003, 1036, 1036, 1088, 1088, 1108, 1108, 1426, 1426, 1525, 1525], "q = (1/2, 1/2, 0)": [90, 90, 96, 96, 119, 119, 120, 120, 131, 131, 145, 145, 152, 152, 157, 157, 168, 168, 177, 177, 186, 186, 193, 193, 204, 204, 209, 209, 216, 216, 220, 220, 240, 240, 259, 259, 261, 261, 277, 277, 284, 284, 298, 298, 310, 310, 321, 322, 417, 417, 484, 484, 548, 548, 583, 583, 625, 625, 692, 692, 724, 724, 856, 856, 957, 957, 1005, 1005, 1045, 1045, 1084, 1084, 1103, 1103, 1468, 1468, 1499, 1499]}, "dispersion_cm-1": {"(ζ, 0, 0)": {"ζ = 0": [0, 0, 0, 67, 100, 104, 108, 111, 125, 126, 137, 137, 150, 150, 151, 157, 163, 166, 166, 170, 179, 182, 197, 201, 201, 202, 210, 215, 221, 228, 232, 233, 237, 239, 244, 249, 267, 272, 281, 283, 285, 289, 298, 301, 302, 318, 322, 326, 397, 417, 484, 486, 534, 566, 575, 577, 623, 625, 686, 689, 727, 732, 852, 858, 953, 956, 1008, 1011, 1014, 1063, 1063, 1088, 1089, 1116, 1432, 1462, 1492, 1551], "ζ = 1/4*": [50, 60, 75, 86, 90, 102, 113, 114, 122, 128, 133, 134, 139, 148, 158, 162, 170, 173, 175, 176, 179, 189, 195, 199, 200, 208, 211, 214, 219, 224, 229, 230, 239, 239, 244, 253, 258, 276, 282, 285, 286, 289, 297, 299, 304, 311, 316, 323, 397, 421, 477, 494, 538, 563, 576, 578, 623, 625, 689, 691, 725, 728, 853, 857, 954, 958, 1008, 1012, 1016, 1057, 1080, 1085, 1086, 1113, 1445, 1467, 1496, 1535], "ζ = 1/2": [70, 78, 91, 93, 98, 100, 109, 114, 118, 124, 133, 136, 138, 151, 162, 172, 173, 175, 178, 181, 181, 184, 194, 202, 206, 209, 210, 213, 219, 221, 222, 229, 241, 245, 249, 255, 259, 268, 278, 283, 286, 291, 296, 297, 305, 306, 317, 319, 397, 424, 475, 496, 543, 558, 578, 581, 621, 625, 692, 693, 725, 725, 854, 856, 956, 958, 1009, 1010, 1021, 1055, 1084, 1084, 1091, 1110, 1459, 1467, 1511, 1514]}, "(0, ζ, 0)": {"ζ = 0": [0, 0, 0, 67, 100, 108, 111, 112, 125, 126, 137, 139, 150, 151, 153, 157, 163, 166, 166, 173, 175, 181, 182, 199, 201, 202, 205, 210, 215, 223, 229, 232, 237, 239, 244, 258, 258, 267, 281, 283, 285, 298, 299, 301, 306, 318, 322, 344, 399, 417, 484, 484, 547, 566, 568, 575, 623, 624, 686, 689, 726, 732, 855, 858, 952, 956, 1011, 1014, 1017, 1063, 1078, 1088, 1089, 1112, 1419, 1432, 1492, 1551], "ζ = 1/4*": [30, 39, 77, 80, 93, 109, 117, 123, 127, 130, 133, 143, 145, 154, 157, 157, 161, 162, 167, 169, 174, 180, 185, 185, 196, 199, 205, 212, 216, 219, 225, 236, 242, 247, 247, 255, 259, 260, 275, 283, 285, 293, 296, 308, 315, 320, 321, 335, 402, 415, 484, 484, 551, 565, 569, 574, 625, 625, 686, 689, 727, 730, 856, 858, 952, 955, 1006, 1008, 1030, 1054, 1086, 1088, 1091, 1109, 1421, 1430, 1498, 1540], "ζ = 1/2": [72, 72, 77, 77, 100, 100, 121, 121, 135, 135, 145, 145, 150, 150, 151, 151, 162, 162, 171, 171, 177, 177, 182, 182, 197, 197, 206, 206, 210, 210, 236, 236, 243, 243, 251, 251, 261, 261, 278, 278, 288, 288, 305, 305, 318, 318, 323, 323, 409, 409, 484, 484, 560, 560, 572, 572, 626, 626, 687, 687, 728, 728, 858, 858, 954, 954, 1004, 1004, 1044, 1044, 1088, 1088, 1101, 1101, 1426, 1426, 1517, 1517]}, "(0, 0, ζ)": {"ζ = 0": [0, 0, 0, 67, 100, 104, 108, 111, 125, 126, 137, 137, 150, 150, 151, 157, 164, 166, 166, 170, 177, 179, 182, 201, 202, 205, 209, 210, 215, 227, 228, 232, 237, 239, 244, 249, 260, 267, 281, 283, 283, 285, 298, 301, 302, 310, 322, 380, 397, 417, 484, 484, 534, 566, 568, 575, 623, 635, 686, 689, 729, 732, 852, 858, 952, 956, 1008, 1011, 1014, 1018, 1063, 1088, 1089, 1162, 1419, 1432, 1492, 1603], "ζ = 1/4*": [11, 35, 66, 73, 96, 103, 104, 107, 117, 133, 138, 145, 148, 152, 153, 155, 159, 165, 173, 173, 176, 180, 184, 189, 195, 198, 203, 209, 214, 223, 224, 230, 233, 240, 247, 254, 258, 268, 279, 283, 286, 295, 298, 298, 301, 317, 329, 373, 397, 417, 483, 485, 534, 566, 568, 575, 624, 635, 686, 689, 729, 732, 852, 858, 952, 956, 1008, 1011, 1014, 1017, 1063, 1088, 1088, 1163, 1419, 1432, 1492, 1605], "ζ = 1/2": [16, 59, 77, 83, 94, 106, 106, 113, 119, 134, 135, 148, 149, 150, 154, 156, 160, 165, 169, 177, 177, 179, 182, 185, 186, 187, 190, 206, 216, 218, 224, 225, 238, 243, 243, 260, 264, 266, 277, 282, 288, 293, 299, 300, 303, 319, 350, 357, 397, 417, 483, 485, 534, 566, 568, 575, 625, 636, 686, 689, 729, 732, 852, 858, 952, 956, 1008, 1011, 1014, 1017, 1064, 1088, 1088, 1164, 1419, 1432, 1493, 1606]}}, "density_of_states": {"bin_width_cm-1": 100, "percent_of_modes": [6, 26, 24, 6, 5, 5, 5, 3, 3, 3, 9, 1, 0, 0, 3, 2, 0]}, "mean_frequency_cm-1": 458, "mean_frequency_by_element_cm-1": {"Na": 190, "Ni": 215, "C": 1012, "P": 646, "O": 501}, "debye_temperature_of_the_mean_frequency_K": 878, "widest_gap_cm-1": 255, "branch_groups": [{"branches": 48, "range_cm-1": [0, 380], "kinetic_energy_percent": {"O": 44, "Na": 37, "Ni": 12}}, {"branches": 2, "range_cm-1": [397, 424], "kinetic_energy_percent": {"O": 96}}, {"branches": 2, "range_cm-1": [474, 496], "kinetic_energy_percent": {"O": 97}}, {"branches": 4, "range_cm-1": [534, 584], "kinetic_energy_percent": {"O": 75, "P": 23}}, {"branches": 2, "range_cm-1": [621, 636], "kinetic_energy_percent": {"O": 76, "P": 23}}, {"branches": 2, "range_cm-1": [686, 693], "kinetic_energy_percent": {"O": 93}}, {"branches": 2, "range_cm-1": [724, 732], "kinetic_energy_percent": {"O": 92}}, {"branches": 2, "range_cm-1": [852, 858], "kinetic_energy_percent": {"C": 78, "O": 22}}, {"branches": 2, "range_cm-1": [952, 959], "kinetic_energy_percent": {"O": 97}}, {"branches": 8, "range_cm-1": [1003, 1164], "kinetic_energy_percent": {"O": 69, "P": 31}}, {"branches": 2, "range_cm-1": [1419, 1468], "kinetic_energy_percent": {"C": 72, "O": 28}}, {"branches": 2, "range_cm-1": [1492, 1606], "kinetic_energy_percent": {"C": 72, "O": 28}}], "zero_point_energy_meV_per_atom": 85.1, "vibrational_free_energy_meV_per_atom": {"50 K": 85, "100 K": 83, "200 K": 74, "298 K": 58, "600 K": -25, "1000 K": -188}, "vibrational_entropy_J_per_K_mol_atoms": {"50 K": 1.1, "100 K": 4.9, "200 K": 12.9, "298 K": 19.2, "600 K": 32.9, "1000 K": 44.6}, "isochoric_heat_capacity_J_per_K_mol_atoms": {"50 K": 2.9, "100 K": 8.4, "200 K": 14.3, "298 K": 17.3, "600 K": 21.7, "1000 K": 23.6}, "isochoric_specific_heat_at_298_K_J_per_g_K": 0.797, "mean_on_site_force_constant_N_per_m": {"Na": 57, "Ni": 193, "C": 908, "P": 1015, "O": 358}, "rms_displacement_along_one_axis_at_298_K_Å": null, "rms_displacement_along_one_axis_at_0_K_Å": null, "rms_displacement_by_axis_at_298_K_Å": null}, "structure": {"cell": {"a": 5.097, "b": 6.578, "c": 8.819, "beta": 90.73}, "sites": [["Na", "2e", 0.232, 0.25, 0.0817], ["Na", "4f", 0.2509, 0.5049, 0.7315], ["Ni", "2e", 0.7803, 0.25, 0.6512], ["C", "2e", 0.7249, 0.25, 0.9368], ["P", "2e", 0.2918, 0.25, 0.4152], ["O", "2e", 0.1485, 0.25, 0.5667], ["O", "2e", 0.5176, 0.25, 0.8514], ["O", "2e", 0.5916, 0.25, 0.4474], ["O", "2e", 0.7088, 0.25, 0.0814], ["O", "2e", 0.9506, 0.25, 0.8719], ["O", "4f", 0.2199, 0.0631, 0.3168]], "relaxed_in": "r²SCAN+U (U = 2.4 eV on Ni)", "starting_structure": "a calculated one from the Materials Project"}, "ground_state": {"method": "r²SCAN+U", "program": "dft", "energy_above_hull_meV_per_atom": 0, "magnetic_order": "antiferromagnetic"}, "notes_on_the_results": {"notes": ["The zone's boundary is listed only where a wave doubles the cell. The softest mode there has 42% of its kinetic energy on O, 25% on Ni, 20% on Na and 12% on P, and moves the atoms mostly along b.", "A mode at Γ or on the zone's boundary is too soft, beside the calculation's noise, to be sure of its frequency or that it's real, so the displacements are unsettled and may be far off, and the sums at 50 to 200 K are less sure than the rest.", "The forces are those of its calculated antiferromagnetic order at 0 K.", "The remaining notes are on the crystal's structure and ground state.", "Learned potentials relaxed some other structures of this formula and put them higher, and DFT didn't calculate them, so one may still be lower."]}, "run_times": {"this_property": ["r²SCAN+U single point, 352 runs (spin-polarised): from 20 s (52 atoms, 16 k-points) to 2.1 min (104 atoms, 8 k-points) on 16 vCPUs (AMD EPYC), summing to 5.4 h.", "PBEsol+U single point, 2 runs (52 atoms, spin-polarised): 13 s (16 k-points) and 43 s (72 k-points) on 16 vCPUs (AMD EPYC).", "PBEsol+U relaxation (52 atoms, 16 k-points, spin-polarised, 6 steps): 24 s on 16 vCPUs (AMD EPYC).", "PBEsol+U single point with band energies, 2 runs (52 atoms, 72 k-points, spin-polarised): 51 s (bands at 26 k-points) and 84 s (bands at 80 k-points) on 16 vCPUs (AMD EPYC).", "PBEsol+U DFPT permittivity and Born charges with their ground state (52 atoms, 16 k-points, further k-points of its own for the field's response, spin-polarised): 2.2 min on 16 vCPUs (AMD EPYC).", "phonopy, phonon spectrum and thermal properties from given force constants (26 atoms): 15 s on 4 vCPUs (AMD EPYC).", "phonopy, phonon density of states from given force constants (26 atoms): 7 s on 4 vCPUs (AMD EPYC).", "phonopy, phonon dispersion from given force constants (26 atoms): 2 s on 4 vCPUs (AMD EPYC).", "Together these used 89 vCPU-hours."]}}